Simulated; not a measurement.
{"formula": "CaGa2TeO6", "space_group": "C2/c", "property": "phonon spectrum", "method": {"name": "harmonic phonons by finite displacements in r²SCAN", "program": "Our DFT code for the forces and phonopy 4.13 for the interpolation, with our own scripts for the force constants and sums", "known_error": "In our tests of r²SCAN, 11 of 136 crystals with a measured structure had an imaginary mode, and in 7 crystals whose lowest mode was at 20i to 73i cm⁻¹, VASP's lay within 9 cm⁻¹ of it."}, "notes": ["The force constants are from frozen waves at 6 distinct wavevectors, on a superlattice that is at least 11 Å across.", "The LO–TO splitting is from Born charges and ε∞ found by perturbation theory in our DFT code with r²SCAN.", "The optical frequencies at Γ are without the shift of the longitudinal modes.", "The zone's boundary is listed only where a wave doubles the cell.", "The dispersion's lines are in the reciprocal axes of the conventional cell, and run from Γ up to the wave that doubles the primitive cell. A point with * is interpolated, which is least sure for the lowest branches, and can make a real mode imaginary. At ζ = 0 the longitudinal modes have their shift for that direction.", "A negative frequency is an imaginary one.", "Wavevectors q are in the reciprocal axes of the conventional cell.", "The values leave out spin–orbit coupling.", "The remaining notes are on the crystal's structure and ground state.", "The gap in r²SCAN is typically 20 to 30% too narrow, by our tests."], "caution": "Some of these results are doubtful; see the notes after them.", "structure": {"cell": {"a": 10.372, "b": 9.229, "c": 5.845, "beta": 105.66}, "sites": [["Ca", "4e", 0, 0.0985, 0.25], ["Ga", "8f", 0.208, 0.4092, 0.2448], ["Te", "4e", 0, 0.7189, 0.25], ["O", "8f", 0.1032, 0.1244, 0.6601], ["O", "8f", 0.1189, 0.2503, 0.09], ["O", "8f", 0.1766, 0.4393, 0.5343]], "relaxed_in": "r²SCAN", "starting_structure": "a calculated one from the Alexandria database"}, "values": {"has_imaginary_modes": true, "most_imaginary_frequency_cm-1": -64, "most_imaginary_at": "Γ", "highest_frequency_cm-1": 797, "optical_frequencies_at_gamma_cm-1": [-64, 65, 89, 90, 115, 120, 123, 136, 150, 160, 167, 175, 186, 188, 201, 205, 210, 216, 217, 237, 241, 250, 257, 286, 290, 301, 302, 308, 312, 336, 341, 363, 373, 389, 396, 403, 416, 448, 453, 454, 454, 473, 486, 538, 541, 604, 605, 620, 631, 654, 697, 712, 718, 722, 732, 778, 781], "highest_longitudinal_frequency_at_gamma_cm-1": 795, "frequencies_at_zone_boundary_cm-1": {"q = (1/2, 1/2, 0)": [-41, 41, 55, 66, 80, 82, 104, 113, 130, 133, 136, 142, 165, 165, 176, 185, 190, 201, 201, 210, 224, 225, 240, 244, 246, 267, 278, 280, 303, 304, 311, 326, 340, 344, 370, 371, 392, 397, 408, 430, 438, 448, 457, 469, 480, 493, 535, 549, 606, 612, 642, 646, 694, 702, 714, 721, 728, 729, 781, 784], "q = (0, 0, 1/2)": [-20, -20, 68, 68, 96, 96, 102, 102, 136, 136, 155, 155, 164, 164, 174, 174, 183, 183, 202, 202, 222, 222, 232, 232, 242, 242, 285, 285, 309, 309, 313, 313, 333, 333, 374, 374, 416, 416, 429, 429, 437, 437, 466, 466, 497, 497, 551, 551, 607, 607, 624, 624, 668, 668, 723, 723, 765, 765, 787, 787], "q = (1, 0, 0)": [22, 55, 74, 88, 90, 97, 104, 107, 123, 134, 140, 146, 161, 163, 176, 179, 183, 185, 210, 218, 218, 235, 239, 250, 251, 270, 273, 274, 299, 299, 311, 330, 336, 347, 382, 384, 394, 396, 410, 412, 428, 451, 458, 467, 470, 502, 529, 556, 595, 617, 654, 656, 691, 697, 710, 721, 721, 740, 778, 788], "q = (1/2, 1/2, 1/2)": [32, 42, 78, 87, 92, 106, 118, 120, 130, 133, 138, 147, 165, 166, 171, 176, 185, 192, 197, 204, 220, 224, 227, 239, 254, 259, 271, 280, 294, 302, 309, 312, 335, 336, 370, 393, 403, 415, 423, 424, 428, 448, 455, 474, 485, 511, 536, 546, 609, 616, 620, 636, 664, 671, 716, 719, 770, 771, 777, 786], "q = (1, 0, 1/2)": [80, 80, 92, 92, 104, 104, 112, 112, 124, 124, 145, 145, 169, 169, 178, 178, 185, 185, 200, 200, 215, 215, 239, 239, 256, 256, 278, 278, 287, 287, 315, 315, 332, 332, 391, 391, 397, 397, 424, 424, 438, 438, 450, 450, 504, 504, 543, 543, 617, 617, 628, 628, 667, 667, 712, 712, 771, 771, 783, 783]}, "dispersion_cm-1": {"(ζ, 0, 0)": {"ζ = 0": [-64, 0, 0, 0, 88, 89, 90, 115, 120, 123, 136, 150, 165, 167, 175, 186, 188, 201, 210, 216, 217, 237, 241, 248, 257, 267, 286, 290, 301, 306, 308, 312, 338, 341, 363, 376, 389, 396, 416, 437, 453, 454, 454, 473, 474, 486, 538, 541, 605, 620, 631, 654, 692, 712, 715, 721, 722, 732, 778, 781], "ζ = 1/2*": [-45, 46, 49, 67, 92, 97, 102, 110, 111, 119, 130, 154, 160, 167, 182, 187, 190, 198, 203, 210, 213, 235, 246, 247, 257, 274, 275, 283, 287, 313, 317, 321, 325, 355, 363, 385, 392, 396, 408, 426, 433, 451, 462, 470, 473, 496, 534, 549, 601, 620, 645, 652, 691, 702, 716, 718, 723, 735, 778, 785], "ζ = 1": [22, 55, 74, 88, 90, 97, 104, 107, 123, 134, 140, 146, 161, 163, 176, 179, 183, 185, 210, 218, 218, 235, 239, 250, 251, 270, 273, 274, 299, 299, 311, 330, 336, 347, 382, 384, 394, 396, 410, 412, 428, 451, 458, 467, 470, 502, 529, 556, 595, 617, 654, 656, 691, 697, 710, 721, 721, 740, 778, 788]}, "(0, ζ, 0)": {"ζ = 0": [-64, 0, 0, 0, 65, 89, 90, 115, 120, 123, 136, 150, 160, 167, 179, 188, 190, 201, 205, 210, 216, 217, 237, 241, 250, 276, 286, 290, 301, 302, 312, 315, 336, 341, 363, 373, 396, 403, 416, 423, 448, 453, 454, 473, 479, 486, 541, 544, 604, 605, 631, 654, 697, 699, 712, 718, 732, 734, 781, 783], "ζ = 1/2*": [-46, 38, 60, 77, 79, 88, 98, 102, 109, 129, 144, 151, 167, 168, 178, 179, 180, 195, 203, 208, 221, 225, 246, 248, 257, 264, 278, 281, 295, 299, 310, 327, 343, 345, 361, 379, 396, 400, 402, 430, 445, 449, 451, 470, 480, 491, 533, 552, 601, 624, 626, 655, 695, 699, 710, 720, 726, 736, 780, 785], "ζ = 1": [22, 55, 74, 88, 90, 97, 104, 107, 123, 134, 140, 146, 161, 163, 176, 179, 183, 185, 210, 218, 218, 235, 239, 250, 251, 270, 273, 274, 299, 299, 311, 330, 336, 347, 382, 384, 394, 396, 410, 412, 428, 451, 458, 467, 470, 502, 529, 556, 595, 617, 654, 656, 691, 697, 710, 721, 721, 740, 778, 788]}, "(0, 0, ζ)": {"ζ = 0": [-64, 0, 0, 0, 71, 89, 90, 115, 120, 128, 136, 150, 166, 167, 175, 186, 188, 201, 208, 210, 216, 217, 237, 241, 252, 257, 286, 290, 301, 303, 308, 312, 336, 341, 363, 384, 389, 396, 416, 447, 453, 454, 454, 473, 486, 538, 541, 554, 605, 605, 620, 631, 654, 702, 712, 722, 732, 778, 781, 795], "ζ = 1/4*": [-36, 32, 46, 54, 85, 87, 109, 112, 119, 126, 139, 152, 160, 167, 175, 178, 182, 194, 194, 210, 213, 223, 233, 244, 245, 265, 277, 291, 300, 305, 310, 326, 335, 340, 352, 389, 392, 406, 422, 440, 444, 446, 459, 471, 490, 519, 544, 558, 607, 607, 619, 631, 659, 681, 723, 725, 743, 777, 781, 793], "ζ = 1/2": [-20, -20, 68, 68, 96, 96, 102, 102, 136, 136, 155, 155, 164, 164, 174, 174, 183, 183, 202, 202, 222, 222, 232, 232, 242, 242, 285, 285, 309, 309, 313, 313, 333, 333, 374, 374, 416, 416, 429, 429, 437, 437, 466, 466, 497, 497, 551, 551, 607, 607, 624, 624, 668, 668, 723, 723, 765, 765, 787, 787]}}, "density_of_states": {"bin_width_cm-1": 40, "percent_of_modes": [1, 4, 7, 7, 10, 8, 7, 7, 5, 5, 6, 6, 3, 3, 0, 5, 4, 3, 3, 5], "percent_imaginary": 1.0}, "mean_frequency_cm-1": null, "zero_point_energy_meV_per_atom": null, "vibrational_entropy_J_per_K_mol_atoms": null, "isochoric_heat_capacity_J_per_K_mol_atoms": null}, "ground_state": {"method": "r²SCAN", "program": "our DFT code", "energy_above_hull_meV_per_atom": 84, "magnetic_order": "none"}, "notes_on_the_results": {"notes": ["There are imaginary modes at 3 of the 6 wavevectors that were calculated. The lowest calculated mode is 64i cm⁻¹ at Γ. It has 39% of its kinetic energy on Ca, 30% on O and 25% on Ga. Ca moves furthest. So the crystal would distort at 0 K, unless zero-point motion prevents it. Heat can make such a structure stable, which harmonic phonons can't show.", "The sums over the modes don't count as values, since they need every mode to be real. With every imaginary mode, which is 1.0% of all, taken as a real one of the same size, the sums over the zone give a mean frequency of 353 cm⁻¹, a zero-point energy of 65.6 meV per atom, and at 298 K an entropy of 21.0 and a heat capacity of 19.1 J/(K·mol of atoms). The lowest gap in the spectrum runs from 558 to 595 cm⁻¹."]}, "run_times": {"this_property": ["Our DFT code, r²SCAN single point (20 atoms, 64 k-points): 26 s on 4 vCPUs (AMD EPYC).", "Our DFT code, r²SCAN single point, 141 runs: from 8 s (20 atoms, 64 k-points) to 57 s (40 atoms, 32 k-points) on 16 vCPUs, summing to 48 min.", "Our DFT code, r²SCAN DFPT permittivity and Born charges with their ground state (20 atoms, 40 k-points, further k-points of its own for the field's response): 18 s on 16 vCPUs (AMD EPYC).", "phonopy, phonon spectrum and thermal properties from given force constants (20 atoms): 6 s on 4 vCPUs (AMD EPYC).", "phonopy, phonon density of states from given force constants (20 atoms): 3 s on 4 vCPUs (AMD EPYC).", "phonopy, phonon dispersion from given force constants (20 atoms): 2 s on 4 vCPUs (AMD EPYC).", "Together these used 13 vCPU-hours."]}}